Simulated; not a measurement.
{"formula": "GdZn2", "space_group": "Imma", "property": "electric field gradients and quadrupole couplings", "method": {"name": "r²SCAN", "program": "dft", "known_error": "In our tests on 74 crystals, none a known magnet or with a U, 83 quadrupole couplings lay typically 10% from the measured ones, but small ones can be far off, and in four salts with nearly degenerate d orbitals Fe's Mössbauer splittings were mostly 1.6 to 3 times too large."}, "notes": ["The gradients are for atoms at rest. Vzz is the tensor's principal value of largest size. A coupling is the size of eQVzz/h, for the isotope's tabulated quadrupole moment Q (Stone, IAEA, INDC(NDS)-0833, 2021).", "Spin–orbit coupling is left out, which can move the gradients at and beside Gd. In our tests it moved some heavy elements' by next to nothing, and Bi's in Bi₂Se₃ by over half.", "The gradient at Gd is less sure than the known error says: in our tests on three metals, Gd's was 0.4 to 1.6 times the measured one.", "The gradients are those of the magnetic state, whose order, uneven filling of the orbitals or slight distortion can give a site a gradient or an asymmetry that the structure's symmetry forbids. Where it makes a site's atoms differ, the largest is given. An NQR line leaves out the hyperfine field of that order, which would split it.", "The remaining notes are on the crystal's structure and ground state.", "r²SCAN can choose the wrong magnetic order in a metal."], "caution": "Some of these results are doubtful; see the notes after them.", "values": {"sites": {"Gd": {"Vzz_1e21_V_per_m2": -5.59, "asymmetry": 0.48, "isotope": "155Gd", "quadrupole_coupling_size_MHz": 172, "highest_NQR_line_MHz": 89.1}, "Zn": {"Vzz_1e21_V_per_m2": 4.81, "asymmetry": 0.13, "Vzz_axis": "at 86° to its shortest bond (to Zn)", "isotope": "67Zn", "quadrupole_coupling_size_MHz": 14.2, "highest_NQR_line_MHz": 4.24}}}, "structure": {"cell": {"a": 4.45, "b": 7.131, "c": 7.607}, "sites": [["Gd", "4e", 0, 0.25, 0.0319], ["Zn", "8h", 0, 0.044, 0.6657]], "relaxed_in": "r²SCAN", "starting_structure": "a calculated one from the Materials Project"}, "ground_state": {"method": "r²SCAN", "program": "dft", "energy_above_hull_meV_per_atom": 0, "magnetic_order": "ferromagnetic"}, "notes_on_the_results": {"notes": ["Among the atoms of Zn, Vzz lies along 2 different directions.", "At Gd, a coarser mesh of k-points may change the gradient by up to a quarter, or by 0.04 × 10²¹ V/m² where it is small."]}, "run_times": {"this_property": ["r²SCAN single point with electric field gradients, 2 runs (6 atoms, spin-polarised): 47 s (2,048 k-points) and 60 s (3,456 k-points) on 16 vCPUs (AMD EPYC)."]}}